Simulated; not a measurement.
{"formula": "Mn7SbO8(AsO4)", "space_group": "Imma", "property": "magnetic ground state among collinear orders", "method": {"name": "r²SCAN+U (U = 1.7 eV on Mn)", "program": "dft", "known_error": "On oxides and halides with a U in our tests, it told rightly whether a magnet has a net moment or is an antiferromagnet in 158 of 184, missed measured ordered moments by 0.3 μB on average, and gave an order to 10 of 11 that really have none. Its competing phases and elements may have used any of our builds. Put on one zero, their energies agreed within 0.13 meV per atom in nine of ten, but about one magnetic run in fifty ended in another state."}, "notes": ["The moments are spins alone, and a site's is that within a sphere whose radius is about 0.4 of its atom's shortest bond.", "A label such as Mn1 counts that element's sites, in the structure's order.", "The values with spin–orbit coupling rest on a further run, with no atom moved and the spins started along c. All the others leave it out.", "In our tests on oxides of divalent Mn or Ni, the gap in r²SCAN with a U was mostly too narrow, by up to 1.8 eV."], "caution": "Some of these results are doubtful; see the notes after them.", "values": {"magnetic_order": "ferrimagnetic", "kind_of_order_is_decided_in_this_method": false, "net_moment_μB_per_formula_unit": 5.0, "magnetisation_T": 0.23, "site_moments_μB": {"Mn1": -4.21, "Mn2": 4.21, "Mn3": [4.06, -4.06], "Mn4": [4.19, -4.19], "O1": [0.08, 0.02], "O2": [0.04, -0.04], "O5": 0.03}, "with_spin_orbit": {"sizes_of_spin_moments_μB": {"Mn": {"from": 4.04, "to": 4.22}}, "net_spin_moment_μB_per_formula_unit": 5.0}, "without_it_on_the_same_k_points": {"sizes_of_spin_moments_μB": {"Mn": {"from": 4.04, "to": 4.22}}, "net_spin_moment_μB_per_formula_unit": 5.0}, "list_of_orders": [{"order": "spins opposed in half of the Mn1–Mn2 pairs at 3.01 Å, all of the Mn1–Mn1 pairs at 3.07 Å, all of the Mn4–Mn4 pairs at 3.20 Å, all of the Mn3–Mn4 pairs at 3.50 Å and half of the Mn1–Mn2 pairs at 4.30 Å", "energy_meV_per_magnetic_atom": -39}, {"order": "spins opposed in none of the Mn1–Mn2 pairs at 3.01 Å, all of the Mn1–Mn1 pairs at 3.07 Å, all of the Mn4–Mn4 pairs at 3.20 Å, all of the Mn3–Mn4 pairs at 3.50 Å and all of the Mn1–Mn2 pairs at 4.30 Å", "energy_meV_per_magnetic_atom": -39}, {"order": "the ground state's order (spins opposed in all of the Mn1–Mn2 pairs at 3.01 Å, none of the Mn1–Mn1 pairs at 3.07 Å, all of the Mn4–Mn4 pairs at 3.20 Å, all of the Mn3–Mn4 pairs at 3.50 Å and all of the Mn1–Mn2 pairs at 4.30 Å)", "energy_meV_per_magnetic_atom": -39}, {"order": "parallel spins", "energy_meV_per_magnetic_atom": 0}]}, "structure": {"cell": {"a": 6.143, "b": 18.97, "c": 8.797}, "sites": [["Mn", "4c", 0.25, 0.25, 0.25], ["Mn", "8g", 0.25, 0.0935, 0.25], ["Mn", "8h", 0, 0.0736, 0.631], ["Mn", "8h", 0, 0.1664, 0.9749], ["Sb", "4a", 0, 0, 0], ["As", "4e", 0, 0.25, 0.6206], ["O", "8h", 0, 0.0103, 0.225], ["O", "8h", 0, 0.1715, 0.2163], ["O", "8h", 0, 0.1763, 0.7302], ["O", "8i", 0.23, 0.25, 0.5118], ["O", "16j", 0.2223, 0.077, 0.9949]], "relaxed_in": "r²SCAN+U (U = 1.7 eV on Mn)", "starting_structure": "a measured one from the Crystallography Open Database"}, "ground_state": {"method": "r²SCAN+U", "program": "dft", "energy_above_hull_meV_per_atom": 0}, "notes_on_the_results": {"notes": ["By their coarse meshes of k-points, the list's energies can be several meV off.", "The magnetic order is undecided, since the lowest states are too close to rank with confidence. One of them has opposed spins and no net moment, and the values are for another. Spins are opposed in all of the Mn1–Mn2 pairs at 2.97 Å and in none of the Mn1–Mn1 pairs at 3.07 Å. The pairs that O bridges at over 140° are Mn–O–Mn at 4.27 Å (164°), all opposed.", "This is the lowest state found from 73 collinear starts. The list's distances and energies, per Mn, are from rougher runs with fewer k-points, on the structure relaxed from parallel spins. With the two compared states relaxed and with the full k-points, this state lies 42 meV per Mn below parallel spins. The order that is lowest in the list ends 0.4 meV per Mn above this one. The gap depends on the order: in r²SCAN+U and on the same k-points, another state, with opposed spins and no net moment, has a gap that is 0.51 eV narrower. The list leaves out further states, from −39 up. In the list, the state at 0 is a metal.", "By our own fit to the orders' energies, the couplings compete. So a non-collinear order, which this search leaves out, may be lower.", "In its magnetic order, a distortion shifts atoms by up to 0.01 Å, which is averaged out in the structure that is given."]}}